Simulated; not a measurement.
{"formula": "BaCa2Bi2", "space_group": "P-3m1", "property": "relaxed structure and formation energy", "method": {"name": "r²SCAN+rVV10", "program": "dft", "known_error": "On compounds with a large volume per atom in our tests, it missed measured formation enthalpies by 0.06 eV per atom and volumes by 1.7% on average. Its competing phases and elements may have used one too. Put on one zero, their energies agreed within 0.13 meV per atom in nine of ten, but about one magnetic run in fifty ended in another state."}, "notes": ["A learned potential took the relaxation's first steps, and DFT finished it. No distortion of lower symmetry was looked for, except any that an order of spins or orbitals brings, so the crystal may be unstable against one.", "The values with spin–orbit coupling rest on a further run, with no atom moved. All the others leave it out. In our tests on four compounds of Pb, formation energies lay 0.12 eV per atom below measured enthalpies on average without the coupling, and 0.03 below with it.", "The hull is built from a list of measured and predicted phases of these elements, in the same method. Most of those were relaxed by a learned potential and then loosely by DFT, which in a few left the potential's cell as it was.", "Without spin–orbit coupling, which lowers free atoms of Tl, Pb, Bi and Po, the cohesive energy is too high.", "The formation energy is relative to bcc Ba, fcc Ca and rhombohedral Bi.", "Our list of phases has no other structure of this formula, so none was compared.", "Without spin–orbit coupling, the gap in r²SCAN+rVV10 of a compound of Pb, Bi or Po can be far wider than the real one, as it is in PbTe and Bi₂Te₃.", "With spin–orbit coupling a gap in r²SCAN+rVV10 is usually too narrow, so it needn't be nearer the real one than the gap without."], "structure": {"cell": {"a": 5.243, "c": 8.428}, "sites": [["Ba", "1a", 0, 0, 0], ["Ca", "2d", "1/3", "2/3", 0.3631], ["Bi", "2d", "1/3", "2/3", 0.7525]], "relaxed_in": "r²SCAN+rVV10", "before_relaxation": {"source": "a calculated one from the Open Quantum Materials Database", "space_group": "P-3m1", "cell": {"a": 5.289, "c": 8.463}, "sites": [["Ba", "1a", 0, 0, 0], ["Ca", "2d", "1/3", "2/3", 0.3624], ["Bi", "2d", "1/3", "2/3", 0.7527]]}}, "values": {"formation_energy_eV_per_atom": -1.133, "energy_above_hull_meV_per_atom": 0, "cohesive_energy_eV_per_atom": 3.48, "band_gap_eV": 1.4, "gap_is_direct": false, "least_direct_gap_eV": 1.75, "density_g_per_cm3": 5.26, "volume_Å3_per_atom": 40.13, "magnetic_order": "none", "formation_energy_with_spin_orbit_eV_per_atom": -1.111, "band_gap_with_spin_orbit_eV": 1.03, "least_direct_gap_with_spin_orbit_eV": 1.4, "dimensions_of_bonding": 3, "is_polar": false, "nearest_neighbours_Å": {"Ca–Bi": 3.18, "Ba–Bi": 3.68}, "neighbours": {"Ba": "6 Bi at 3.68 Å and 6 Ca at 4.30 Å", "Ca": "4 Bi (3 at 3.18 and 1 at 3.28 Å), 3 Ca at 3.81 Å and 3 Ba at 4.30 Å", "Bi": "4 Ca (3 at 3.18 and 1 at 3.28 Å) and 3 Ba at 3.68 Å"}, "lowest_mixture_of_other_formulas": [{"formula": "Ca5Bi3", "space_group": "Pnma", "share_of_atoms": 0.4, "formation_energy_eV_per_atom": -1.048, "structure_is_from": "the Materials Project"}, {"formula": "Ba2CaBi2", "space_group": "Cmc2_1", "share_of_atoms": 0.375, "formation_energy_eV_per_atom": -1.154, "structure_is_from": "Alexandria"}, {"formula": "Ba2Ca3Bi4", "space_group": "P2_1/c", "share_of_atoms": 0.225, "formation_energy_eV_per_atom": -1.124, "structure_is_from": "Alexandria"}], "energy_above_that_mixture_meV_per_atom": -28}, "notes_on_the_results": {"notes": ["The relaxed crystal is itself among the listed phases, one built by analogy with a form of BaMg₂Bi₂.", "No moments survive from a start with parallel spins.", "The band gap is indirect, from Γ to M. The least direct gap lies at Γ."]}, "run_times": {"relaxation_and_ground_state": ["The learned potential PET-MAD, first guess at the structure, which DFT may not use (5 atoms): 10 s on 4 vCPUs (Intel Xeon).", "r²SCAN+rVV10 single point, 2 runs (5 atoms): 6 s (36 k-points) and 11 s (75 k-points, spin-polarised) on 4 vCPUs (AMD EPYC).", "r²SCAN+rVV10 relaxation (5 atoms, 75 k-points, 5 steps): 14 s on 4 vCPUs (AMD EPYC).", "r²SCAN+rVV10 relaxation (5 atoms, 240 k-points, 3 steps): 6 s on 16 vCPUs (AMD EPYC).", "r²SCAN+rVV10 single point with band energies, 2 runs (5 atoms, 75 k-points): 8 s (bands at 9 k-points) and 11 s (bands at 38 k-points) on 4 vCPUs (AMD EPYC).", "r²SCAN+rVV10+SOC single point with band energies (5 atoms, 36 k-points, bands at 8 k-points): 10 s on 4 vCPUs (AMD EPYC).", "r²SCAN+rVV10+SOC single point with band energies (5 atoms, 36 k-points, with a search for the band edges over many further k-points): 10 s on 16 vCPUs (AMD EPYC).", "Together these used 8.9 vCPU-minutes."]}}